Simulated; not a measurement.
{"material": "amorphous SiO₂/largely crystalline HfO₂ with an oxide layer of Tc, at 10.9×10¹⁴ cations/cm²", "family": "thinner and thicker dipole layers between amorphous silica and largely crystalline hafnia", "design": {"dopant": "Tc", "codopant": null, "share": 50, "cations": 12}, "added_cations_1e14_per_cm2": {"Tc": 10.88}, "method": "Learned potentials made this structure. NEP89 quenched the two films, and PET-MAD relaxed them, and then, with every mass set to 25 u, melted the middle of the stack at 5000 K, held it at 3200 K for 4.5 ps, cooled it to 1400 K in 9 ps and then to 100 K, and relaxed it. r²SCAN at 500 eV (PAW, Γ point, dipole correction) then relaxed it for up to 12 steps, towards 0.12 eV/Å. Atoms tagged 0 stayed where the potentials put them, and those tagged 2 moved as one body. The undoped stacks' and crystalline oxides' values were calculated beforehand in the DFT code, with the same PAW files. A threshold shift is the vacuum step of a blank, which is the same stack with a layer of HfO₂, less this stack's. In trials with Tc alone, at eight cations a cell, no chain of bonds joined the silica to the hafnia in 8 of 11 cells. The shift of such a cell is that of two separate faces with the oxide between them, and not of a bonded gate stack. The blank's layer has as many cations as this one. What HSE06 adds to the blank is taken from a blank with eight. No cell was tested for whether bonds still join the silica to the hafnia.", "check_against_measurements": "At this dose the method failed its check. With La, Al and Y, mean shifts from the blank were 0.37 V off, where predicting no shift gives 0.29, though the three came out in the measured order. From the stack with no layer, which wasn't the check's zero, they were 0.20 V off. The measured values were interpolated or scaled from other doses, and the other elements and quantities are unchecked at this one. No measured shift was compared for Tc.", "limits": "There is no silicon channel, gate metal or fixed charge, and the layer was put at the interface by hand. The potentials have no explicit long-range electrostatics. PET-MAD's energies favour large dipoles more than r²SCAN's do, so it probably exaggerates differences between layers. The slab's free faces can set its gap. The melt's height is fixed by an assumed volume for each oxide, which the added thickness mostly repeats.", "note": "This is one small glass. Its step scatters from glass to glass by 0.6 to 1.2 V, depending on the layer, so only the mean of many is a prediction. A state's shares are as the DFT code divides it among the atoms, and another division would give other shares.", "zero_of_the_shifts": "The blank only adds HfO₂ to HfO₂, which should shift nothing, yet its vacuum step lies 0.41 ± 0.05 V from that of the stack with no layer, for an unknown cause. So the zero of these shifts is unsure by about that much, and those from the blank were mostly more negative than the measured ones.", "left_out_of_the_mean_because": "the gap was under 0.2 eV", "r2SCAN": {"vacuum_step_hafnia_less_silica_eV": -1.845, "slab_gap_eV": 0.007, "highest_filled_state_shares": {"O": 0.52, "Si": 0.02, "Hf": 0.01, "Tc": 0.45}, "lowest_empty_state_shares": {"O": 0.48, "Si": 0.01, "Hf": 0.02, "Tc": 0.48}, "threshold_shift_V": -0.477, "largest_force_left_eV_per_angstrom": 1.375, "dopants": {"Tc": {"effective_coordination_number": 3.98, "oxygen_bond_angstrom": 1.739, "share_of_its_oxygens_on_Si": 0.18, "share_of_its_oxygens_on_Hf": 0.28}}, "Si_O_Si_bridges": 43, "oxygens_on_one_Si": 10, "O_O_bonds": 1}, "structure_from_the_learned_potentials": {"cell_angstrom": [10.5, 10.5, 35.0], "elements": "O O O O O Si Si O Si Si Si Si O O O O O O Si O O O Si O Si Si O Si Si O O O O O O Si O O O O Si O O O O Si Si Si O O O Si Si Si O O O O O O O Si O O O Si O O Si Si O O Hf Hf O Hf Hf O Hf O O O O O Hf O O O O Hf O O Hf Hf Hf Hf Hf O Hf O O Hf Hf O O O O O O O O Hf O O Hf O Hf O O O O O Hf O O Hf O O O O O Hf O O O O Hf O Hf O O O Hf O O O O O O O O O O O O O O Tc Tc Tc Tc O O O O O Tc O O Tc O O Tc O O O O O O O O O Tc Tc Tc Tc O O O O Tc O O O O O O O", "tags": "111000101010110100111100010011000101110011101011010100111101110001110000212121122211121111122121111122212111222222222221211111122122211121121222111111111111111111111111111111111111111111111111111111", "positions_angstrom": [[7.462, 0.544, 9.779], [0.99, 7.938, 9.254], [9.349, 9.152, 12.933], [3.056, 2.138, 5.154], [9.836, 2.84, 7.446], [6.588, 8.017, 8.403], [10.284, 9.674, 11.73], [6.633, 6.939, 7.199], [2.589, 8.219, 9.078], [5.746, 5.693, 6.711], [6.164, 3.63, 11.17], [9.728, 3.36, 5.892], [9.505, 9.537, 10.309], [1.329, 5.951, 10.908], [7.892, 8.933, 8.249], [2.612, 1.395, 11.287], [4.562, 0.267, 6.321], [6.863, 2.815, 7.387], [7.72, 6.434, 10.764], [4.042, 5.441, 10.721], [6.975, 2.285, 11.72], [6.686, 7.22, 9.795], [1.737, 2.535, 5.987], [1.404, 1.349, 7.064], [3.181, 6.99, 6.567], [0.353, 6.491, 9.73], [0.522, 5.616, 8.396], [4.098, 9.515, 7.188], [7.79, 8.782, 12.821], [2.521, 4.59, 12.751], [2.936, 9.624, 8.339], [5.341, 8.984, 8.077], [10.031, 4.957, 6.017], [0.669, 3.202, 11.63], [1.696, 6.51, 6.166], [1.046, 1.73, 11.074], [3.302, 8.358, 10.509], [9.989, 2.946, 14.125], [3.284, 7.019, 8.201], [5.412, 4.876, 8.072], [3.852, 0.676, 12.056], [0.614, 1.676, 9.536], [7.166, 4.914, 11.031], [1.871, 3.975, 6.756], [2.933, 7.078, 12.686], [6.883, 3.196, 5.792], [2.699, 8.505, 11.998], [2.826, 5.804, 11.613], [3.531, 8.483, 6.065], [6.89, 5.785, 15.028], [0.426, 2.668, 5.032], [5.54, 9.292, 18.75], [5.512, 3.273, 8.187], [0.095, 1.511, 8.019], [9.272, 6.481, 10.197], [7.627, 7.33, 12.134], [1.124, 8.821, 11.867], [4.318, 1.589, 13.335], [6.562, 4.777, 5.662], [5.061, 0.57, 11.001], [0.135, 0.73, 11.948], [8.598, 10.109, 9.072], [9.449, 0.382, 7.921], [4.343, 6.039, 5.987], [8.344, 2.953, 5.184], [6.666, 0.771, 11.172], [5.588, 3.028, 9.772], [4.347, 3.938, 15.008], [0.892, 5.282, 6.857], [4.426, 1.811, 5.945], [4.299, 2.592, 7.368], [5.72, 2.302, 5.097], [7.369, 1.792, 29.538], [0.374, 3.47, 25.746], [2.116, 0.648, 29.958], [0.685, 7.474, 25.918], [3.868, 1.799, 29.538], [5.256, 9.856, 26.27], [2.296, 1.967, 22.646], [2.113, 5.902, 29.966], [0.365, 3.052, 27.959], [9.116, 8.342, 29.907], [3.917, 9.195, 24.061], [0.621, 6.929, 17.182], [3.622, 2.979, 25.838], [5.62, 0.648, 29.961], [8.436, 1.734, 21.86], [2.78, 4.985, 21.929], [8.886, 7.361, 24.736], [7.582, 3.007, 25.789], [6.969, 9.17, 24.36], [0.363, 5.577, 28.151], [3.864, 7.052, 29.536], [0.727, 0.321, 25.505], [9.116, 9.71, 28.429], [2.169, 9.088, 22.738], [5.723, 5.354, 24.645], [5.624, 3.918, 26.259], [9.936, 0.31, 21.358], [9.774, 1.818, 25.414], [9.114, 5.9, 29.968], [0.365, 1.795, 29.539], [5.617, 9.713, 28.433], [0.703, 9.34, 21.455], [5.616, 5.904, 29.965], [2.037, 9.409, 26.375], [4.993, 6.399, 22.919], [2.19, 4.328, 26.35], [7.368, 0.327, 28.14], [5.615, 3.09, 29.913], [9.117, 3.087, 29.921], [2.115, 9.716, 28.429], [2.112, 8.343, 29.901], [0.365, 8.303, 27.948], [7.366, 7.049, 29.538], [0.365, 0.33, 28.143], [9.115, 4.459, 28.446], [7.375, 3.05, 27.96], [5.612, 8.344, 29.907], [3.255, 0.192, 21.807], [3.866, 8.304, 27.949], [7.27, 8.558, 14.373], [2.155, 5.422, 24.093], [3.948, 4.483, 24.43], [9.166, 10.049, 23.226], [5.369, 0.222, 24.455], [1.334, 3.885, 19.826], [7.37, 8.299, 27.951], [3.865, 5.576, 28.152], [9.127, 10.416, 16.66], [3.869, 0.33, 28.145], [5.616, 4.464, 28.443], [2.118, 3.09, 29.913], [5.855, 0.455, 22.298], [4.0, 1.686, 24.309], [3.43, 7.943, 21.1], [0.364, 7.051, 29.535], [5.47, 6.933, 25.724], [4.028, 8.26, 25.852], [9.114, 0.643, 29.959], [0.526, 8.781, 24.465], [7.368, 5.576, 28.152], [2.113, 4.463, 28.442], [3.868, 3.052, 27.956], [6.825, 1.389, 25.03], [2.894, 6.541, 18.555], [0.8, 1.711, 21.417], [1.9, 1.802, 26.104], [6.19, 8.081, 19.647], [6.751, 10.19, 18.13], [0.396, 5.639, 25.034], [7.952, 2.223, 17.472], [9.445, 6.766, 15.216], [9.516, 4.673, 16.911], [8.69, 6.567, 19.731], [7.404, 7.008, 22.098], [2.108, 2.725, 14.038], [7.718, 7.635, 20.574], [3.967, 6.892, 17.305], [8.305, 0.658, 17.911], [8.672, 9.038, 24.564], [9.246, 0.598, 19.387], [1.58, 3.392, 23.933], [6.805, 3.999, 21.622], [1.768, 4.389, 17.089], [4.701, 8.595, 17.558], [7.785, 7.139, 15.423], [3.442, 9.753, 12.702], [8.522, 9.134, 20.788], [0.403, 4.033, 13.263], [5.172, 5.73, 17.31], [4.006, 2.503, 21.437], [0.408, 5.46, 16.413], [4.566, 10.165, 19.685], [9.379, 4.942, 22.321], [7.052, 10.068, 12.209], [4.998, 3.845, 12.318], [9.808, 5.18, 12.723], [2.525, 6.865, 25.667], [0.938, 5.186, 14.707], [8.952, 3.607, 19.938], [3.162, 6.809, 15.83], [4.863, 1.026, 20.992], [3.712, 3.337, 13.604], [3.869, 6.323, 21.574], [1.732, 3.091, 18.405], [9.27, 9.73, 26.129], [6.021, 1.699, 19.957], [1.511, 0.436, 23.69], [9.6, 3.694, 23.02], [8.416, 3.505, 21.528], [3.221, 2.308, 18.592], [7.333, 4.324, 24.366], [9.134, 4.222, 26.403], [0.529, 1.985, 17.974], [4.796, 5.727, 20.311], [2.202, 7.103, 23.063], [7.501, 7.544, 17.03]]}, "structure_after_r2SCAN": {"cell_angstrom": [10.5, 10.5, 35.0], "elements": "O O O O O Si Si O Si Si Si Si O O O O O O Si O O O Si O Si Si O Si Si O O O O O O Si O O O O Si O O O O Si Si Si O O O Si Si Si O O O O O O O Si O O O Si O O Si Si O O Hf Hf O Hf Hf O Hf O O O O O Hf O O O O Hf O O Hf Hf Hf Hf Hf O Hf O O Hf Hf O O O O O O O O Hf O O Hf O Hf O O O O O Hf O O Hf O O O O O Hf O O O O Hf O Hf O O O Hf O O O O O O O O O O O O O O Tc Tc Tc Tc O O O O O Tc O O Tc O O Tc O O O O O O O O O Tc Tc Tc Tc O O O O Tc O O O O O O O", "tags": "111000101010110100111100010011000101110011101011010100111101110001110000212121122211121111122121111122212111222222222221211111122122211121121222111111111111111111111111111111111111111111111111111111", "positions_angstrom": [[7.435, 0.517, 9.773], [0.998, 7.936, 9.258], [9.332, 9.14, 12.918], [3.056, 2.138, 5.154], [9.836, 2.84, 7.446], [6.588, 8.017, 8.403], [10.266, 9.673, 11.723], [6.633, 6.939, 7.199], [2.592, 8.22, 9.076], [5.746, 5.693, 6.711], [6.229, 3.605, 11.175], [9.728, 3.36, 5.892], [9.503, 9.541, 10.297], [1.389, 5.937, 10.885], [7.892, 8.933, 8.249], [2.573, 1.439, 11.295], [4.562, 0.267, 6.321], [6.863, 2.815, 7.387], [7.75, 6.417, 10.769], [4.07, 5.462, 10.76], [7.007, 2.236, 11.708], [6.724, 7.208, 9.791], [1.737, 2.535, 5.987], [1.404, 1.349, 7.064], [3.181, 6.99, 6.567], [0.383, 6.482, 9.738], [0.522, 5.616, 8.396], [4.098, 9.515, 7.188], [7.776, 8.746, 12.835], [2.64, 4.662, 12.853], [2.936, 9.624, 8.339], [5.341, 8.984, 8.077], [10.031, 4.957, 6.017], [0.619, 3.208, 11.707], [1.696, 6.51, 6.166], [1.006, 1.747, 11.083], [3.305, 8.368, 10.503], [9.882, 2.986, 14.208], [3.284, 7.019, 8.201], [5.412, 4.876, 8.072], [3.823, 0.726, 12.061], [0.586, 1.722, 9.542], [7.255, 4.874, 11.014], [1.871, 3.975, 6.756], [2.928, 7.128, 12.686], [6.883, 3.196, 5.792], [2.693, 8.544, 11.985], [2.849, 5.829, 11.654], [3.531, 8.483, 6.065], [6.144, 6.113, 15.386], [0.426, 2.668, 5.032], [5.707, 9.038, 20.221], [5.512, 3.273, 8.187], [0.095, 1.511, 8.019], [9.318, 6.47, 10.251], [7.633, 7.289, 12.151], [1.118, 8.843, 11.841], [4.264, 1.627, 13.332], [6.562, 4.777, 5.662], [5.032, 0.59, 11.0], [0.101, 0.735, 11.947], [8.589, 10.11, 9.068], [9.449, 0.382, 7.921], [4.343, 6.039, 5.987], [8.344, 2.953, 5.184], [6.644, 0.733, 11.171], [5.611, 3.036, 9.776], [4.514, 3.908, 15.069], [0.892, 5.282, 6.857], [4.426, 1.811, 5.945], [4.299, 2.592, 7.368], [5.72, 2.302, 5.097], [7.448, 1.222, 31.169], [0.449, 2.898, 27.424], [2.195, 0.079, 31.588], [0.69, 7.016, 27.455], [3.947, 1.229, 31.168], [5.355, 9.272, 27.892], [2.534, 1.585, 24.259], [2.192, 5.333, 31.596], [0.444, 2.482, 29.59], [9.195, 7.772, 31.538], [3.987, 8.688, 25.682], [0.365, 6.615, 17.502], [3.698, 2.45, 27.474], [5.7, 0.079, 31.592], [8.751, 1.512, 23.481], [2.79, 4.311, 23.708], [9.102, 6.894, 26.246], [7.592, 2.514, 27.415], [7.109, 8.659, 25.846], [0.442, 5.008, 29.782], [3.943, 6.483, 31.166], [0.9, -0.206, 27.033], [9.196, 9.14, 30.06], [2.303, 8.613, 24.298], [5.769, 4.808, 26.123], [5.701, 3.409, 27.862], [10.17, 0.02, 23.004], [9.96, 1.246, 26.98], [9.193, 5.331, 31.599], [0.444, 1.225, 31.169], [5.696, 9.144, 30.063], [0.884, 8.997, 22.985], [5.695, 5.335, 31.596], [2.102, 8.832, 27.993], [5.129, 5.648, 24.265], [2.27, 3.802, 27.987], [7.447, -0.243, 29.771], [5.694, 2.521, 31.543], [9.196, 2.517, 31.552], [2.194, 9.146, 30.06], [2.192, 7.774, 31.532], [0.444, 7.734, 29.579], [7.446, 6.48, 31.168], [0.444, -0.239, 29.774], [9.194, 3.89, 30.077], [7.454, 2.48, 29.59], [5.691, 7.775, 31.538], [3.476, -0.229, 23.409], [3.946, 7.735, 29.58], [7.26, 8.559, 14.389], [2.159, 4.854, 25.722], [3.991, 3.968, 26.056], [9.35, 9.705, 24.832], [5.523, -0.334, 26.111], [1.539, 3.986, 20.995], [7.45, 7.729, 29.582], [3.944, 5.007, 29.783], [9.357, 10.372, 18.258], [3.948, -0.239, 29.776], [5.695, 3.895, 30.074], [2.197, 2.52, 31.544], [6.06, -0.05, 23.993], [4.177, 1.183, 25.956], [3.611, 7.544, 22.89], [0.443, 6.482, 31.166], [5.487, 6.394, 27.18], [4.065, 7.724, 27.462], [9.194, 0.074, 31.59], [0.765, 8.275, 25.925], [7.447, 5.007, 29.782], [2.192, 3.893, 30.072], [3.947, 2.482, 29.586], [6.969, 0.799, 26.768], [2.67, 6.68, 19.488], [1.075, 1.382, 22.986], [2.047, 1.226, 27.772], [6.386, 7.707, 20.919], [6.965, 9.92, 19.659], [0.438, 5.121, 26.692], [8.088, 2.046, 19.253], [8.875, 6.369, 15.461], [9.556, 4.195, 17.392], [9.05, 6.592, 20.941], [7.514, 6.43, 23.21], [2.098, 2.799, 14.175], [7.92, 7.38, 21.889], [4.0, 6.916, 18.483], [8.484, 0.46, 19.546], [8.824, 8.584, 26.094], [9.472, 0.302, 20.98], [1.693, 2.806, 25.66], [6.932, 3.55, 23.132], [1.828, 4.21, 18.13], [4.827, 8.515, 18.971], [7.414, 7.191, 15.62], [3.42, 9.792, 12.693], [8.532, 8.888, 22.418], [0.637, 3.814, 13.453], [5.046, 5.615, 18.64], [4.309, 2.083, 23.106], [0.49, 4.998, 17.084], [4.765, 9.784, 21.277], [9.323, 4.776, 24.026], [7.01, 10.009, 12.193], [5.133, 3.89, 12.364], [10.605, 5.413, 13.207], [2.551, 6.384, 27.132], [0.998, 4.807, 15.461], [9.162, 3.419, 21.564], [3.464, 7.021, 16.893], [5.092, 0.566, 22.696], [3.829, 3.428, 13.66], [3.721, 5.8, 23.202], [1.954, 3.112, 19.63], [9.538, 9.118, 27.711], [6.314, 1.168, 21.684], [1.694, 0.006, 25.221], [9.927, 3.568, 24.542], [8.596, 3.277, 23.13], [3.511, 2.518, 19.787], [7.371, 3.726, 25.899], [9.184, 3.637, 28.023], [0.899, 1.819, 19.44], [4.104, 5.275, 21.66], [2.235, 6.49, 24.442], [7.267, 7.827, 17.172]]}, "run_times": ["melt and quench of 2 cells with the learned potential PET-MAD, 64 runs (198 atoms): 2,517 to 8,341 s each on 4 vCPUs (AMD EPYC, Intel Xeon).", "r²SCAN relaxation, 91 runs (198 atoms): 390 to 1,770 s each on 16 vCPUs (AMD EPYC, Intel Xeon).", "HSE06 single point (198 atoms): 1,706 s on 16 vCPUs (AMD EPYC).", "r²SCAN relaxation, 2 runs (198 atoms): 1,779 to 1,845 s each on 16 vCPUs (AMD EPYC, Intel Xeon)."]}